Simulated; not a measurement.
{"formula": "ZnCN3H6I3", "space_group": "P1", "property": "refractive index and optical absorption", "method": {"name": "r²SCAN+rVV10 by independent particles, moved to HSE06's gap, without excitons, local fields, phonons or spin–orbit coupling", "program": "dft", "known_error": "In our tests on 54 crystals with direct gaps over 1.2 eV, it missed the refractive index measured below the gap by 3% on average, while Abbe numbers were about a quarter too high, and absorption near the edge was often only half the measured."}, "notes": ["Local fields would lower the index and the absorption most for light polarised perpendicular to its chains. If p, d or f levels of I form a band edge, spin–orbit coupling mixes them, which can brighten a weak or forbidden transition, though not one that parity forbids, and can shrink the spread between polarisations.", "The onsets share the error of HSE06's gap. In our tests on 150 semiconductors to which it gave 1 to 4 eV, HSE06 missed the measured gap by 0.3 eV on average, and was up to about 1 eV too narrow in ionic ones.", "The remaining notes are on the crystal's structure and ground state.", "The gap in r²SCAN+rVV10 is typically 20 to 30% too narrow, by our tests.", "With spin–orbit coupling a gap in r²SCAN+rVV10 is usually too narrow, so it needn't be nearer the real one than the gap without."], "caution": "Some of these results are doubtful; see the notes after them.", "values": {"refractive_index_at_long_wavelengths": 1.87, "electronic_permittivity": 3.5, "refractive_index_at_589_nm": 1.92, "refractive_index_at_589_nm_by_polarisation": {"at 37° from a": 1.86, "at 20° from b": 1.94, "at 44° from c": 1.96}, "birefringence_at_long_wavelengths": 0.094, "birefringence_at_589_nm": 0.099, "abbe_number": 23, "onset_of_direct_absorption_at_1_per_μm_eV": 4.0, "onset_above_band_gap_eV": 0.32, "onset_of_direct_absorption_at_10_per_μm_eV": 5.04, "direct_absorption_at_589_nm_per_μm": 0, "efficiency_of_an_ideal_solar_cell_0.5_μm_thick_by_direct_absorption_percent": 0.2}, "structure": {"cell": {"a": 4.183, "b": 7.843, "c": 7.665, "alpha": 81.76, "beta": 93.23, "gamma": 89.77}, "sites": [["Zn", "1a", 0, 0, 0], ["C", "1a", 0.4574, 0.5697, 0.5632], ["N", "1a", 0.3345, 0.5212, 0.7185], ["N", "1a", 0.5244, 0.7341, 0.5116], ["N", "1a", 0.5162, 0.4526, 0.4596], ["H", "1a", 0.4444, 0.8281, 0.5763], ["H", "1a", 0.3097, 0.6036, 0.8069], ["H", "1a", 0.2702, 0.3973, 0.7525], ["H", "1a", 0.6155, 0.7695, 0.3927], ["H", "1a", 0.589, 0.4894, 0.3367], ["H", "1a", 0.4929, 0.3259, 0.5034], ["I", "1a", 0.0223, 0.0804, 0.6635], ["I", "1a", -0.0317, 0.6732, 0.0913], ["I", "1a", 0.5146, 0.1459, 0.1402]], "relaxed_in": "r²SCAN+rVV10", "starting_structure": "a calculated one from the Alexandria database"}, "ground_state": {"method": "r²SCAN+rVV10", "program": "dft", "energy_above_hull_meV_per_atom": 18, "magnetic_order": "none"}, "notes_on_the_results": {"notes": ["Every transition is moved up by 0.62 eV, which makes the least direct gap 3.70 eV, as in HSE06. That is also its band gap, to within 0.02 eV.", "The transition across r²SCAN+rVV10's least direct gap, at Γ, is weak: its Kane energy 2|p|²/m is 0.63 eV, as a mean over polarisations. The first transition at that point whose mean Kane energy is 1 eV or more lies 0.54 eV higher.", "Direct absorption that is under 1 per μm, but can still matter in a thick piece, begins at the least direct gap of 3.70 eV.", "Some polarisation reaches 1 per μm at 3.76 eV, and at 4.39 eV all of them do, a spread of 0.64 eV. The first polarisation lies perpendicular to the bc plane and the last at 27° from b, 85° apart.", "Up to 11 eV, the mean ε₂, smoothed by 0.1 eV, has peaks of 2.9 at 5.6 eV and 7.2 at 7.5 eV.", "Spin–orbit coupling, which is left out, narrows the least direct gap by 0.18 eV, and may move the onsets by as much.", "The remaining notes are on the crystal's structure and ground state.", "The crystal's relaxation moved far from the starting structure."]}, "run_times": {"this_property": ["HSE06 single point with band energies (14 atoms, 30 k-points, bands at 3 k-points): 20 s on 16 vCPUs (Intel Xeon).", "r²SCAN+rVV10 single point with independent-particle optics (14 atoms, 72 k-points, 36-point k-mesh for the optics, 94 bands, k·p interpolation between the k-points): 17 s on 16 vCPUs (AMD EPYC).", "r²SCAN+rVV10 single point with independent-particle optics (14 atoms, 72 k-points, 1 k-point for the optics, 25 empty bands): 13 s on 16 vCPUs (AMD EPYC).", "Together these used 13 vCPU-minutes."]}}